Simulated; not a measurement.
{"formula": "CuZn2F8", "space_group": "P-1", "property": "orbital make-up of the electronic states", "method": {"name": "r²SCAN+rVV10, with Löwdin's projections of the states", "program": "our DFT code", "known_error": "In our tests on 61 crystals, our DFT code and VASP agreed within 0.05 eV on a centre and 1 point on a share nine times in ten, but another choice of orbitals often changes a share by 10 to 60% of itself, and typically moves a centre by 0.1 eV, or by 0.3 for an early metal's d and 0.7 for a metal's p."}, "notes": ["Our DFT code projects the states on free atoms' orbitals, made orthogonal by Löwdin's method, and our own script averages over energy, so counts and shares are approximate.", "A shell's centre is the mean energy of the middle 80% of its filled states, over all its element's atoms, and its marks are the means around their 10% and 90% points. Its count includes its share of the bonds, so a formally empty shell has one too.", "What a shell has below the lowest energy that is counted, as in the 2s bands of N, O and F, is left out, so its count can be short.", "In our tests against measurement (in arXiv:1505.05245 and arXiv:2007.11150), r²SCAN put the d states of Zn and Cd 1.6 to 3.2 eV too high.", "Energies are from the valence-band top, and states are counted down to −12 eV, or −17 for Zn 3d. A shell may have gaps between its marks, so its centre is a mean and needn't be a level. Weight in a distant band can pull a mark far out, and the centre too.", "The shares of the highest filled and the lowest empty state are means over any states that are degenerate with them. Those within 0.3 eV can differ, since a flatter band nearby can outweigh that state.", "The rest of the states lies in shells that aren't named, such as most elements' outer s, or in no orbital, as between the atoms. Most metals' empty p shells aren't projected on, so their neighbours' counts and shares take in part of that weight.", "The remaining notes are on the crystal's structure and ground state.", "Without a U, the gap in r²SCAN+rVV10 of a compound with moments on an open d shell can be several times too narrow.", "r²SCAN+rVV10 can choose the wrong magnetic order, or give one to a crystal that really has none."], "caution": "The crystal's structure or ground state is in some doubt; see the notes after the results.", "structure": {"cell": {"a": 4.153, "b": 5.193, "c": 6.357, "alpha": 80.45, "beta": 67.91, "gamma": 82.72}, "sites": [["Cu", "1a", 0, 0, 0], ["Zn", "2i", 0.157, 0.5391, 0.7026], ["F", "2i", 0.2105, 0.6533, 0.0269], ["F", "2i", -0.0215, 0.9072, 0.7414], ["F", "2i", 0.319, 0.4128, 0.4058], ["F", "2i", 0.3775, 0.1563, 0.8224]], "relaxed_in": "r²SCAN+rVV10", "starting_structure": "a calculated one from the Alexandria database"}, "values": {"filled_shells": {"Cu 3d": {"electrons_per_atom": 8.6, "centre_eV": -4.39, "lower_mark_eV": -6.1, "upper_mark_eV": -1.6}, "Zn 3d": {"electrons_per_atom": 9.9, "centre_eV": -2.95, "lower_mark_eV": -4.4, "upper_mark_eV": -0.9}, "F 2p": {"electrons_per_atom": 5.6, "centre_eV": -2.49, "lower_mark_eV": -5.1, "upper_mark_eV": -0.7}}, "shares_within_0.3_eV_of_the_valence_band_top_percent": {"F 2p": 72, "Zn 3d": 26, "Cu 3d": 2, "the rest": 1}, "shares_within_0.3_eV_of_the_conduction_band_bottom_percent": {"F 2p": 65, "Cu 3d": 31, "Zn 3d": 2, "the rest": 2}, "shares_of_the_highest_filled_state_percent": {"F 2p": 70, "Zn 3d": 28, "Cu 3d": 1, "the rest": 1}, "shares_of_the_lowest_empty_state_percent": {"F 2p": 65, "Cu 3d": 32, "Zn 3d": 1, "the rest": 2}}, "ground_state": {"method": "r²SCAN+rVV10", "program": "our DFT code", "energy_above_hull_meV_per_atom": 114, "magnetic_order": "antiferromagnetic"}, "notes_on_the_results": {"notes": ["The remaining notes are on the crystal's structure and ground state.", "The crystal's relaxation moved far from the starting structure.", "The crystal's strongest bonds, judged by their lengths, formed layers before its relaxation, and now form a three-dimensional network."]}, "run_times": {"this_property": ["Our DFT code, r²SCAN+rVV10 single point with density of states (22 atoms, 120 k-points, 770-point k-mesh for the density of states, spin-polarised): 86 s on 16 vCPUs (AMD EPYC)."]}}